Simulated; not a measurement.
{"material": "amorphous Dy₀.₉Si₀.₁O₁.₅₅ on GaN", "family": "amorphous insulators on GaN and silicon carbide", "design": {"channel": "GaN", "host": "Dy", "guest": "Si", "share": 0.1, "nitrogen": 0}, "what": "one periodic stack of amorphous Dy₀.₉Si₀.₁O₁.₅₅ and GaN(0001), with two interfaces", "formula": "Dy36Ga120H18N120O71Si4", "method": "Quenched from the melt with the learned potential PET-MAD, and partly relaxed in r²SCAN (our DFT code) with the channel's inner planes held. The barriers use this stack's line-up, HSE06 edges for the channel, and dielectric-dependent PBE0 edges for the vibrating glass. The channel is two mirrored halves, whose backs are capped with hydrogen and face each other across a gap.", "check_against_measurements": {"summary": "Barriers for holes were compared with 18 photoemission values from three groups, mostly of simple oxides on GaN. A change of insulator within one group's values was 0.63 eV off, against 1.03 eV for predicting no change, but among the metal oxides alone it was hardly better than predicting no change. Barriers for electrons failed the same check (1.6 eV off, no better than no change), and oxynitrides, the interface's own dipole and the other properties are unchecked.", "properties": {"barrier for holes": {"bar": "missed, with an error in a change of 0.63 eV, where 0.5 was allowed and predicting no change gives 1.03", "least_change_taken_as_resolved": "0.65 eV"}}, "failed": {"barrier for electrons": "an error in a change of 1.63 eV, against a bar of 0.50 and 1.60 for predicting no change"}}, "known_limit": "Against 12 measured cases on GaN and SiC, ten of this method's conduction edges were within about 0.8 eV, as often high as low. MgO's was about 3 eV too low, and that of an oxide of Al and Ti 1.5 eV too high. So a change in the barrier for electrons between insulators was no better than predicting none. Where our DFT code holds a lanthanide's 4f shell in the core, it uses pslibrary's PAW files with an added f projector. That projector was set by agreement with VASP, so a repeat in VASP isn't wholly independent.", "caveats": ["The learned potential treated Dy as Y. DFT has Dy with its 4f shell in the core, so the edges leave out any 4f levels.", "By our own rule, a cell is partly crystallised if its cations' strongest Bragg peak is over half a perfect crystal's. Glassy ones have 0.15 to 0.4 of it, and some lie between.", "The hybrid's gaps of these glasses can miss those of real films by about 2 eV either way. Silica's is 9.9 eV against a measured 8.9 (Afanas'ev and Stesmans, 2000), and MgO's barriers on GaN are 2.3 eV for holes and 0.1 for electrons, against a measured 1.2 and 2.8 (Supardan and colleagues, 2019)."], "quench_ps": 13.8, "partly_crystallised": false, "strongest_bragg_peak_of_the_cations": 0.387, "barriers_ev": {"electrons": 1.516, "holes": 0.955}, "r2scan_gap_at_one_k_point_ev": 2.364, "largest_force_left_ev_angstrom": 0.057, "structure_from_learned_potential": {"lattice_angstrom": [[9.567, 5.524, 0.0], [-9.567, 5.524, 0.0], [0.0, 0.0, 46.1]], "sites_fractional": [["Ga", 0.9982, 0.5027, 0.6101], ["Ga", 0.1663, 0.8325, 0.6075], ["Ga", 0.0033, 0.0028, 0.6106], ["Ga", 0.1653, 0.3328, 0.6102], ["Ga", 0.3359, 0.6702, 0.6123], ["Ga", 0.3323, 0.1698, 0.6064], ["Ga", 0.4995, 0.4981, 0.5999], ["Ga", 0.6633, 0.8321, 0.6137], ["Ga", 0.4986, 0.0085, 0.6119], ["Ga", 0.6696, 0.341, 0.6072], ["Ga", 0.832, 0.6689, 0.6082], ["Ga", 0.8331, 0.1674, 0.6018], ["N", 0.1686, 0.6622, 0.595], ["N", 0.3341, 0.0034, 0.5942], ["N", 0.1626, 0.1684, 0.5941], ["N", 0.3319, 0.501, 0.5955], ["N", 0.501, 0.8392, 0.5978], ["N", 0.5021, 0.334, 0.5918], ["N", 0.664, 0.6704, 0.5943], ["N", 0.8305, 0.997, 0.5965], ["N", 0.6666, 0.1698, 0.5949], ["N", 0.8371, 0.5055, 0.5938], ["N", 0.999, 0.8362, 0.5948], ["N", 1.0, 0.3357, 0.5949], ["Ga", 0.1672, 0.6657, 0.553], ["Ga", 0.3337, 1.0, 0.5524], ["Ga", 0.1655, 0.1666, 0.5524], ["Ga", 0.3309, 0.5006, 0.5521], ["Ga", 0.5001, 0.8341, 0.5543], ["Ga", 0.5001, 0.3319, 0.5503], ["Ga", 0.6685, 0.6694, 0.5517], ["Ga", 0.8331, 0.9973, 0.5527], ["Ga", 0.6645, 0.1662, 0.5519], ["Ga", 0.8347, 0.5012, 0.5521], ["Ga", 0.0005, 0.8341, 0.5526], ["Ga", 0.0016, 0.3356, 0.552], ["N", 0.0, 0.5, 0.5384], ["N", 0.1667, 0.8333, 0.5384], ["N", 0.0, 0.0, 0.5384], ["N", 0.1667, 0.3333, 0.5384], ["N", 0.3333, 0.6667, 0.5384], ["N", 0.3333, 0.1667, 0.5384], ["N", 0.5, 0.5, 0.5384], ["N", 0.6667, 0.8333, 0.5384], ["N", 0.5, 0.0, 0.5384], ["N", 0.6667, 0.3333, 0.5384], ["N", 0.8333, 0.6667, 0.5384], ["N", 0.8333, 0.1667, 0.5384], ["Ga", 0.0, 0.5, 0.496], ["Ga", 0.1667, 0.8333, 0.496], ["Ga", 0.0, 0.0, 0.496], ["Ga", 0.1667, 0.3333, 0.496], ["Ga", 0.3333, 0.6667, 0.496], ["Ga", 0.3333, 0.1667, 0.496], ["Ga", 0.5, 0.5, 0.496], ["Ga", 0.6667, 0.8333, 0.496], ["Ga", 0.5, 0.0, 0.496], ["Ga", 0.6667, 0.3333, 0.496], ["Ga", 0.8333, 0.6667, 0.496], ["Ga", 0.8333, 0.1667, 0.496], ["N", 0.1667, 0.6667, 0.4821], ["N", 0.3333, 1.0, 0.4821], ["N", 0.1667, 0.1667, 0.4821], ["N", 0.3333, 0.5, 0.4821], ["N", 0.5, 0.8333, 0.4821], ["N", 0.5, 0.3333, 0.4821], ["N", 0.6667, 0.6667, 0.4821], ["N", 0.8333, 1.0, 0.4821], ["N", 0.6667, 0.1667, 0.4821], ["N", 0.8333, 0.5, 0.4821], ["N", 0.0, 0.8333, 0.4821], ["N", 1.0, 0.3333, 0.4821], ["Ga", 0.1667, 0.6667, 0.4396], ["Ga", 0.3333, 1.0, 0.4396], ["Ga", 0.1667, 0.1667, 0.4396], ["Ga", 0.3333, 0.5, 0.4396], ["Ga", 0.5, 0.8333, 0.4396], ["Ga", 0.5, 0.3333, 0.4396], ["Ga", 0.6667, 0.6667, 0.4396], ["Ga", 0.8333, 1.0, 0.4396], ["Ga", 0.6667, 0.1667, 0.4396], ["Ga", 0.8333, 0.5, 0.4396], ["Ga", 0.0, 0.8333, 0.4396], ["Ga", 1.0, 0.3333, 0.4396], ["N", 0.0, 0.5, 0.4257], ["N", 0.1667, 0.8333, 0.4257], ["N", 0.0, 0.0, 0.4257], ["N", 0.1667, 0.3333, 0.4257], ["N", 0.3333, 0.6667, 0.4257], ["N", 0.3333, 0.1667, 0.4257], ["N", 0.5, 0.5, 0.4257], ["N", 0.6667, 0.8333, 0.4257], ["N", 0.5, 0.0, 0.4257], ["N", 0.6667, 0.3333, 0.4257], ["N", 0.8333, 0.6667, 0.4257], ["N", 0.8333, 0.1667, 0.4257], ["Ga", 0.0, 0.5, 0.3833], ["Ga", 0.1667, 0.8333, 0.3833], ["Ga", 0.0, 0.0, 0.3833], ["Ga", 0.1667, 0.3333, 0.3833], ["Ga", 0.3333, 0.6667, 0.3833], ["Ga", 0.3333, 0.1667, 0.3833], ["Ga", 0.5, 0.5, 0.3833], ["Ga", 0.6667, 0.8333, 0.3833], ["Ga", 0.5, 0.0, 0.3833], ["Ga", 0.6667, 0.3333, 0.3833], ["Ga", 0.8333, 0.6667, 0.3833], ["Ga", 0.8333, 0.1667, 0.3833], ["N", 0.1667, 0.6667, 0.3694], ["N", 0.3333, 1.0, 0.3694], ["N", 0.1667, 0.1667, 0.3694], ["N", 0.3333, 0.5, 0.3694], ["N", 0.5, 0.8333, 0.3694], ["N", 0.5, 0.3333, 0.3694], ["N", 0.6667, 0.6667, 0.3694], ["N", 0.8333, 1.0, 0.3694], ["N", 0.6667, 0.1667, 0.3694], ["N", 0.8333, 0.5, 0.3694], ["N", 0.0, 0.8333, 0.3694], ["N", 1.0, 0.3333, 0.3694], ["H", 0.3333, 1.0, 0.3473], ["H", 0.1667, 0.1667, 0.3473], ["H", 0.3333, 0.5, 0.3473], ["H", 0.5, 0.8333, 0.3473], ["H", 0.6667, 0.6667, 0.3473], ["H", 0.6667, 0.1667, 0.3473], ["H", 0.8333, 0.5, 0.3473], ["H", 0.0, 0.8333, 0.3473], ["H", 1.0, 0.3333, 0.3473], ["Ga", 0.008, 0.5016, 0.9994], ["Ga", 0.1735, 0.8384, 0.9978], ["Ga", 0.9928, 0.989, 0.9994], ["Ga", 0.1631, 0.3269, 0.9976], ["Ga", 0.333, 0.6649, 0.9986], ["Ga", 0.3343, 0.1709, 0.0073], ["Ga", 0.5096, 0.5283, 0.0], ["Ga", 0.6617, 0.8156, 0.001], ["Ga", 0.5117, 0.9922, 0.0024], ["Ga", 0.6608, 0.3274, 0.999], ["Ga", 0.834, 0.6569, 0.9968], ["Ga", 0.8317, 0.1661, 0.0004], ["N", 0.1703, 0.6722, 0.0132], ["N", 0.3421, 0.0047, 0.013], ["N", 0.1612, 0.1596, 0.0135], ["N", 0.33, 0.4954, 0.0129], ["N", 0.4993, 0.8227, 0.0159], ["N", 0.5002, 0.3442, 0.0121], ["N", 0.6822, 0.6643, 0.017], ["N", 0.827, 0.9933, 0.013], ["N", 0.6661, 0.1666, 0.0151], ["N", 0.8337, 0.492, 0.0124], ["N", 0.0018, 0.8266, 0.0125], ["N", 0.0025, 0.3321, 0.0141], ["Ga", 0.1673, 0.6674, 0.0556], ["Ga", 0.3339, 0.9982, 0.0567], ["Ga", 0.1637, 0.1661, 0.0567], ["Ga", 0.3325, 0.4994, 0.0556], ["Ga", 0.4997, 0.831, 0.0571], ["Ga", 0.5028, 0.3374, 0.0564], ["Ga", 0.6693, 0.6667, 0.0576], ["Ga", 0.8319, 0.9988, 0.0558], ["Ga", 0.6673, 0.1674, 0.0567], ["Ga", 0.8339, 0.4999, 0.0552], ["Ga", 0.9994, 0.8311, 0.0552], ["Ga", 0.0005, 0.3338, 0.056], ["N", 0.0, 0.5, 0.0702], ["N", 0.1667, 0.8333, 0.0702], ["N", 0.0, 0.0, 0.0702], ["N", 0.1667, 0.3333, 0.0702], ["N", 0.3333, 0.6667, 0.0702], ["N", 0.3333, 0.1667, 0.0702], ["N", 0.5, 0.5, 0.0702], ["N", 0.6667, 0.8333, 0.0702], ["N", 0.5, 0.0, 0.0702], ["N", 0.6667, 0.3333, 0.0702], ["N", 0.8333, 0.6667, 0.0702], ["N", 0.8333, 0.1667, 0.0702], ["Ga", 0.0, 0.5, 0.1127], ["Ga", 0.1667, 0.8333, 0.1127], ["Ga", 0.0, 0.0, 0.1127], ["Ga", 0.1667, 0.3333, 0.1127], ["Ga", 0.3333, 0.6667, 0.1127], ["Ga", 0.3333, 0.1667, 0.1127], ["Ga", 0.5, 0.5, 0.1127], ["Ga", 0.6667, 0.8333, 0.1127], ["Ga", 0.5, 0.0, 0.1127], ["Ga", 0.6667, 0.3333, 0.1127], ["Ga", 0.8333, 0.6667, 0.1127], ["Ga", 0.8333, 0.1667, 0.1127], ["N", 0.1667, 0.6667, 0.1266], ["N", 0.3333, 1.0, 0.1266], ["N", 0.1667, 0.1667, 0.1266], ["N", 0.3333, 0.5, 0.1266], ["N", 0.5, 0.8333, 0.1266], ["N", 0.5, 0.3333, 0.1266], ["N", 0.6667, 0.6667, 0.1266], ["N", 0.8333, 1.0, 0.1266], ["N", 0.6667, 0.1667, 0.1266], ["N", 0.8333, 0.5, 0.1266], ["N", 0.0, 0.8333, 0.1266], ["N", 1.0, 0.3333, 0.1266], ["Ga", 0.1667, 0.6667, 0.169], ["Ga", 0.3333, 1.0, 0.169], ["Ga", 0.1667, 0.1667, 0.169], ["Ga", 0.3333, 0.5, 0.169], ["Ga", 0.5, 0.8333, 0.169], ["Ga", 0.5, 0.3333, 0.169], ["Ga", 0.6667, 0.6667, 0.169], ["Ga", 0.8333, 1.0, 0.169], ["Ga", 0.6667, 0.1667, 0.169], ["Ga", 0.8333, 0.5, 0.169], ["Ga", 0.0, 0.8333, 0.169], ["Ga", 1.0, 0.3333, 0.169], ["N", 0.0, 0.5, 0.1829], ["N", 0.1667, 0.8333, 0.1829], ["N", 0.0, 0.0, 0.1829], ["N", 0.1667, 0.3333, 0.1829], ["N", 0.3333, 0.6667, 0.1829], ["N", 0.3333, 0.1667, 0.1829], ["N", 0.5, 0.5, 0.1829], ["N", 0.6667, 0.8333, 0.1829], ["N", 0.5, 0.0, 0.1829], ["N", 0.6667, 0.3333, 0.1829], ["N", 0.8333, 0.6667, 0.1829], ["N", 0.8333, 0.1667, 0.1829], ["Ga", 0.0, 0.5, 0.2254], ["Ga", 0.1667, 0.8333, 0.2254], ["Ga", 0.0, 0.0, 0.2254], ["Ga", 0.1667, 0.3333, 0.2254], ["Ga", 0.3333, 0.6667, 0.2254], ["Ga", 0.3333, 0.1667, 0.2254], ["Ga", 0.5, 0.5, 0.2254], ["Ga", 0.6667, 0.8333, 0.2254], ["Ga", 0.5, 0.0, 0.2254], ["Ga", 0.6667, 0.3333, 0.2254], ["Ga", 0.8333, 0.6667, 0.2254], ["Ga", 0.8333, 0.1667, 0.2254], ["N", 0.1667, 0.6667, 0.2392], ["N", 0.3333, 1.0, 0.2392], ["N", 0.1667, 0.1667, 0.2392], ["N", 0.3333, 0.5, 0.2392], ["N", 0.5, 0.8333, 0.2392], ["N", 0.5, 0.3333, 0.2392], ["N", 0.6667, 0.6667, 0.2392], ["N", 0.8333, 1.0, 0.2392], ["N", 0.6667, 0.1667, 0.2392], ["N", 0.8333, 0.5, 0.2392], ["N", 0.0, 0.8333, 0.2392], ["N", 1.0, 0.3333, 0.2392], ["H", 0.3333, 1.0, 0.2614], ["H", 0.1667, 0.1667, 0.2614], ["H", 0.3333, 0.5, 0.2614], ["H", 0.5, 0.8333, 0.2614], ["H", 0.6667, 0.6667, 0.2614], ["H", 0.6667, 0.1667, 0.2614], ["H", 0.8333, 0.5, 0.2614], ["H", 0.0, 0.8333, 0.2614], ["H", 1.0, 0.3333, 0.2614], ["O", 0.7488, 0.3155, 0.7654], ["O", 0.5544, 0.0708, 0.7975], ["Dy", 0.2734, 0.0591, 0.7422], ["Dy", 0.3356, 0.4254, 0.7384], ["O", 0.2987, 0.0715, 0.6942], ["Dy", 0.2676, 0.1812, 0.8914], ["O", 0.1443, 0.3006, 0.9582], ["Dy", 0.3626, 0.7681, 0.7426], ["O", 0.986, 0.7405, 0.6905], ["O", 0.0323, 0.0052, 0.8986], ["O", 0.1548, 0.436, 0.7181], ["Dy", 0.0403, 0.3159, 0.8641], ["O", 0.4613, 0.6616, 0.7203], ["O", 0.1135, 0.1433, 0.7222], ["O", 0.8891, 0.1807, 0.7386], ["O", 0.9648, 0.962, 0.9604], ["O", 0.1524, 0.3409, 0.6496], ["O", 0.5615, 0.5464, 0.7682], ["O", 0.8269, 0.1801, 0.9614], ["Dy", 0.6922, 0.6311, 0.8125], ["O", 0.1131, 0.8347, 0.7401], ["O", 0.5503, 0.6837, 0.8392], ["O", 0.047, 0.7401, 0.8929], ["O", 0.5772, 0.6373, 0.905], ["O", 0.3186, 0.6493, 0.9593], ["Dy", 0.1903, 0.1933, 0.6752], ["O", 0.3443, 0.2579, 0.7618], ["Dy", 0.2252, 0.2488, 0.8006], ["Dy", 0.191, 0.5652, 0.815], ["Dy", 0.2623, 0.7849, 0.877], ["O", 0.3415, 0.6605, 0.9004], ["O", 0.0595, 0.7308, 0.8323], ["O", 0.1122, 0.5419, 0.8631], ["Dy", 0.8625, 0.8399, 0.6776], ["O", 0.0136, 0.0856, 0.8291], ["O", 0.6812, 0.4346, 0.8319], ["O", 0.9789, 0.4858, 0.6502], ["Dy", 0.0001, 0.813, 0.9344], ["Dy", 0.7118, 0.4729, 0.7461], ["O", 0.2583, 0.0003, 0.865], ["O", 0.398, 0.3881, 0.6929], ["Si", 0.0601, 0.7109, 0.7168], ["Dy", 0.5781, 0.8842, 0.8145], ["O", 0.5019, 0.049, 0.6508], ["Dy", 0.8253, 0.518, 0.6748], ["Dy", 0.1783, 0.4781, 0.9316], ["O", 0.8052, 0.6645, 0.6469], ["O", 0.7616, 0.4394, 0.9025], ["Dy", 0.5102, 0.7879, 0.9342], ["Dy", 0.0558, 0.7537, 0.7855], ["Dy", 0.7102, 0.8137, 0.8764], ["Dy", 0.9399, 0.1098, 0.9333], ["Dy", 0.4135, 0.0498, 0.9422], ["Si", 0.5351, 0.318, 0.8479], ["Dy", 0.3685, 0.0256, 0.8224], ["Dy", 0.5179, 0.6126, 0.6785], ["Dy", 0.6532, 0.0924, 0.754], ["O", 0.6681, 0.8112, 0.6532], ["Dy", 0.7555, 0.2741, 0.8134], ["O", 0.1791, 0.8158, 0.6453], ["Dy", 0.0101, 0.4073, 0.7549], ["O", 0.8241, 0.6322, 0.9564], ["O", 0.8528, 0.9351, 0.7238], ["O", 0.7272, 0.9615, 0.9122], ["O", 0.4005, 0.2536, 0.8262], ["O", 0.3608, 0.8128, 0.8326], ["O", 0.4882, 0.3796, 0.8753], ["O", 0.4425, 0.9901, 0.7325], ["O", 0.353, 0.6542, 0.6526], ["O", 0.7847, 0.8643, 0.803], ["O", 0.687, 0.9784, 0.854], ["Dy", 0.5035, 0.2419, 0.6756], ["O", 0.5566, 0.185, 0.8541], ["O", 0.197, 0.6703, 0.7736], ["O", 0.9741, 0.4438, 0.8034], ["O", 0.011, 0.0167, 0.6505], ["O", 0.3469, 0.2225, 0.6435], ["O", 0.5718, 0.6824, 0.97], ["O", 0.2022, 0.7105, 0.7051], ["O", 0.95, 0.2949, 0.9094], ["O", 0.8191, 0.717, 0.8556], ["O", 0.8342, 0.6624, 0.7754], ["O", 0.1969, 0.4082, 0.777], ["Si", 0.8986, 0.0307, 0.8023], ["O", 0.4538, 0.9619, 0.9046], ["Dy", 0.1569, 0.511, 0.6753], ["Dy", 0.6728, 0.1093, 0.8841], ["O", 0.0253, 0.5086, 0.9592], ["O", 0.5219, 0.9615, 0.9637], ["O", 0.8083, 0.1082, 0.799], ["O", 0.2177, 0.3494, 0.8952], ["O", 0.206, 0.9847, 0.7917], ["Dy", 0.325, 0.9021, 0.6762], ["Dy", 0.8363, 0.3641, 0.9396], ["Dy", 0.6733, 0.7474, 0.7458], ["O", 0.8386, 0.2978, 0.857], ["O", 0.1976, 0.8884, 0.9581], ["O", 0.9995, 0.07, 0.773], ["O", 0.5708, 0.8601, 0.7651], ["O", 0.7011, 0.6489, 0.7059], ["Dy", 0.9076, 0.5467, 0.8641], ["O", 0.9495, 0.5546, 0.7292], ["Si", 0.9636, 0.0856, 0.7379], ["O", 0.4014, 0.2314, 0.9265], ["Dy", 0.0353, 0.8911, 0.8563], ["Dy", 0.6, 0.4554, 0.9233], ["Dy", 0.3945, 0.531, 0.8715], ["O", 0.2364, 0.4049, 0.8357], ["O", 0.6658, 0.3677, 0.6454], ["O", 0.6715, 0.3617, 0.7057], ["O", 0.629, 0.3045, 0.9591]]}, "structure_after_r2scan": {"lattice_angstrom": [[9.567, 5.524, 0.0], [-9.567, 5.524, 0.0], [0.0, 0.0, 46.1]], "sites_fractional": [["Ga", 0.9972, 0.503, 0.6104], ["Ga", 0.1658, 0.8335, 0.6079], ["Ga", 0.0028, 0.0032, 0.6107], ["Ga", 0.1647, 0.3336, 0.6102], ["Ga", 0.3353, 0.6703, 0.6123], ["Ga", 0.3318, 0.1712, 0.6068], ["Ga", 0.4989, 0.4972, 0.6007], ["Ga", 0.6624, 0.8319, 0.6134], ["Ga", 0.4975, 0.0095, 0.6122], ["Ga", 0.6693, 0.3417, 0.6076], ["Ga", 0.8318, 0.6695, 0.6085], ["Ga", 0.833, 0.1679, 0.6023], ["N", 0.168, 0.6634, 0.5954], ["N", 0.3335, 0.0045, 0.5944], ["N", 0.1621, 0.1691, 0.5942], ["N", 0.332, 0.5016, 0.5955], ["N", 0.5002, 0.8401, 0.5979], ["N", 0.5021, 0.3339, 0.5919], ["N", 0.6633, 0.6699, 0.5944], ["N", 0.8301, 0.9976, 0.5964], ["N", 0.6665, 0.1705, 0.5953], ["N", 0.8365, 0.5059, 0.594], ["N", 0.9987, 0.8367, 0.5948], ["N", 0.9993, 0.3366, 0.595], ["Ga", 0.167, 0.6659, 0.5532], ["Ga", 0.3336, 0.0002, 0.5526], ["Ga", 0.1654, 0.1666, 0.5525], ["Ga", 0.331, 0.5006, 0.5523], ["Ga", 0.4999, 0.8344, 0.5544], ["Ga", 0.5001, 0.332, 0.5505], ["Ga", 0.6682, 0.6691, 0.5519], ["Ga", 0.833, 0.9974, 0.5528], ["Ga", 0.6644, 0.1664, 0.5522], ["Ga", 0.8347, 0.5014, 0.5524], ["Ga", 0.0004, 0.8342, 0.5528], ["Ga", 0.0015, 0.3358, 0.5522], ["N", 0.0, 0.5, 0.5384], ["N", 0.1667, 0.8333, 0.5384], ["N", 0.0, 0.0, 0.5384], ["N", 0.1667, 0.3333, 0.5384], ["N", 0.3333, 0.6667, 0.5384], ["N", 0.3333, 0.1667, 0.5384], ["N", 0.5, 0.5, 0.5384], ["N", 0.6667, 0.8333, 0.5384], ["N", 0.5, 0.0, 0.5384], ["N", 0.6667, 0.3333, 0.5384], ["N", 0.8333, 0.6667, 0.5384], ["N", 0.8333, 0.1667, 0.5384], ["Ga", 0.0, 0.5, 0.496], ["Ga", 0.1667, 0.8333, 0.496], ["Ga", 0.0, 0.0, 0.496], ["Ga", 0.1667, 0.3333, 0.496], ["Ga", 0.3333, 0.6667, 0.496], ["Ga", 0.3333, 0.1667, 0.496], ["Ga", 0.5, 0.5, 0.496], ["Ga", 0.6667, 0.8333, 0.496], ["Ga", 0.5, 0.0, 0.496], ["Ga", 0.6667, 0.3333, 0.496], ["Ga", 0.8333, 0.6667, 0.496], ["Ga", 0.8333, 0.1667, 0.496], ["N", 0.1667, 0.6667, 0.4821], ["N", 0.3333, 1.0, 0.4821], ["N", 0.1667, 0.1667, 0.4821], ["N", 0.3333, 0.5, 0.4821], ["N", 0.5, 0.8333, 0.4821], ["N", 0.5, 0.3333, 0.4821], ["N", 0.6667, 0.6667, 0.4821], ["N", 0.8333, 1.0, 0.4821], ["N", 0.6667, 0.1667, 0.4821], ["N", 0.8333, 0.5, 0.4821], ["N", 0.0, 0.8333, 0.4821], ["N", 1.0, 0.3333, 0.4821], ["Ga", 0.1667, 0.6667, 0.4396], ["Ga", 0.3333, 1.0, 0.4396], ["Ga", 0.1667, 0.1667, 0.4396], ["Ga", 0.3333, 0.5, 0.4396], ["Ga", 0.5, 0.8333, 0.4396], ["Ga", 0.5, 0.3333, 0.4396], ["Ga", 0.6667, 0.6667, 0.4396], ["Ga", 0.8333, 1.0, 0.4396], ["Ga", 0.6667, 0.1667, 0.4396], ["Ga", 0.8333, 0.5, 0.4396], ["Ga", 0.0, 0.8333, 0.4396], ["Ga", 1.0, 0.3333, 0.4396], ["N", 0.0, 0.5, 0.4257], ["N", 0.1667, 0.8333, 0.4257], ["N", 0.0, 0.0, 0.4257], ["N", 0.1667, 0.3333, 0.4257], ["N", 0.3333, 0.6667, 0.4257], ["N", 0.3333, 0.1667, 0.4257], ["N", 0.5, 0.5, 0.4257], ["N", 0.6667, 0.8333, 0.4257], ["N", 0.5, 0.0, 0.4257], ["N", 0.6667, 0.3333, 0.4257], ["N", 0.8333, 0.6667, 0.4257], ["N", 0.8333, 0.1667, 0.4257], ["Ga", 0.0, 0.5, 0.3833], ["Ga", 0.1667, 0.8333, 0.3833], ["Ga", 0.0, 0.0, 0.3833], ["Ga", 0.1667, 0.3333, 0.3833], ["Ga", 0.3333, 0.6667, 0.3833], ["Ga", 0.3333, 0.1667, 0.3833], ["Ga", 0.5, 0.5, 0.3833], ["Ga", 0.6667, 0.8333, 0.3833], ["Ga", 0.5, 0.0, 0.3833], ["Ga", 0.6667, 0.3333, 0.3833], ["Ga", 0.8333, 0.6667, 0.3833], ["Ga", 0.8333, 0.1667, 0.3833], ["N", 0.1667, 0.6667, 0.3694], ["N", 0.3333, 1.0, 0.3694], ["N", 0.1667, 0.1667, 0.3694], ["N", 0.3333, 0.5, 0.3694], ["N", 0.5, 0.8333, 0.3694], ["N", 0.5, 0.3333, 0.3694], ["N", 0.6667, 0.6667, 0.3694], ["N", 0.8333, 1.0, 0.3694], ["N", 0.6667, 0.1667, 0.3694], ["N", 0.8333, 0.5, 0.3694], ["N", 0.0, 0.8333, 0.3694], ["N", 1.0, 0.3333, 0.3694], ["H", 0.3333, 1.0, 0.3473], ["H", 0.1667, 0.1667, 0.3473], ["H", 0.3333, 0.5, 0.3473], ["H", 0.5, 0.8333, 0.3473], ["H", 0.6667, 0.6667, 0.3473], ["H", 0.6667, 0.1667, 0.3473], ["H", 0.8333, 0.5, 0.3473], ["H", 0.0, 0.8333, 0.3473], ["H", 1.0, 0.3333, 0.3473], ["Ga", 0.0059, 0.5005, 0.9993], ["Ga", 0.1703, 0.8362, 0.9981], ["Ga", 0.9924, 0.9894, 0.9994], ["Ga", 0.1622, 0.3267, 0.9977], ["Ga", 0.3314, 0.664, 0.9984], ["Ga", 0.3337, 0.1708, 0.0069], ["Ga", 0.5083, 0.5276, 0.0], ["Ga", 0.66, 0.8149, 0.0007], ["Ga", 0.5104, 0.9923, 0.0016], ["Ga", 0.6604, 0.3287, 0.999], ["Ga", 0.8324, 0.6571, 0.9972], ["Ga", 0.8308, 0.1654, 0.0001], ["N", 0.1687, 0.6707, 0.0132], ["N", 0.3404, 0.0036, 0.0127], ["N", 0.1609, 0.1596, 0.0135], ["N", 0.3291, 0.4953, 0.0131], ["N", 0.498, 0.823, 0.0156], ["N", 0.4993, 0.3439, 0.0123], ["N", 0.6803, 0.6645, 0.017], ["N", 0.8261, 0.9929, 0.0129], ["N", 0.6649, 0.1665, 0.0147], ["N", 0.8331, 0.4924, 0.0127], ["N", 0.0005, 0.8268, 0.0128], ["N", 0.0012, 0.3316, 0.014], ["Ga", 0.167, 0.6671, 0.0556], ["Ga", 0.3339, 0.9983, 0.0565], ["Ga", 0.1636, 0.1662, 0.0566], ["Ga", 0.3323, 0.4994, 0.0556], ["Ga", 0.4995, 0.8311, 0.0568], ["Ga", 0.5025, 0.3375, 0.0563], ["Ga", 0.6692, 0.6669, 0.0576], ["Ga", 0.8315, 0.9987, 0.0556], ["Ga", 0.6671, 0.1672, 0.0564], ["Ga", 0.8339, 0.4999, 0.0552], ["Ga", 0.9992, 0.8312, 0.0553], ["Ga", 0.0002, 0.3336, 0.0558], ["N", 0.0, 0.5, 0.0702], ["N", 0.1667, 0.8333, 0.0702], ["N", 0.0, 0.0, 0.0702], ["N", 0.1667, 0.3333, 0.0702], ["N", 0.3333, 0.6667, 0.0702], ["N", 0.3333, 0.1667, 0.0702], ["N", 0.5, 0.5, 0.0702], ["N", 0.6667, 0.8333, 0.0702], ["N", 0.5, 0.0, 0.0702], ["N", 0.6667, 0.3333, 0.0702], ["N", 0.8333, 0.6667, 0.0702], ["N", 0.8333, 0.1667, 0.0702], ["Ga", 0.0, 0.5, 0.1127], ["Ga", 0.1667, 0.8333, 0.1127], ["Ga", 0.0, 0.0, 0.1127], ["Ga", 0.1667, 0.3333, 0.1127], ["Ga", 0.3333, 0.6667, 0.1127], ["Ga", 0.3333, 0.1667, 0.1127], ["Ga", 0.5, 0.5, 0.1127], ["Ga", 0.6667, 0.8333, 0.1127], ["Ga", 0.5, 0.0, 0.1127], ["Ga", 0.6667, 0.3333, 0.1127], ["Ga", 0.8333, 0.6667, 0.1127], ["Ga", 0.8333, 0.1667, 0.1127], ["N", 0.1667, 0.6667, 0.1266], ["N", 0.3333, 1.0, 0.1266], ["N", 0.1667, 0.1667, 0.1266], ["N", 0.3333, 0.5, 0.1266], ["N", 0.5, 0.8333, 0.1266], ["N", 0.5, 0.3333, 0.1266], ["N", 0.6667, 0.6667, 0.1266], ["N", 0.8333, 1.0, 0.1266], ["N", 0.6667, 0.1667, 0.1266], ["N", 0.8333, 0.5, 0.1266], ["N", 0.0, 0.8333, 0.1266], ["N", 1.0, 0.3333, 0.1266], ["Ga", 0.1667, 0.6667, 0.169], ["Ga", 0.3333, 1.0, 0.169], ["Ga", 0.1667, 0.1667, 0.169], ["Ga", 0.3333, 0.5, 0.169], ["Ga", 0.5, 0.8333, 0.169], ["Ga", 0.5, 0.3333, 0.169], ["Ga", 0.6667, 0.6667, 0.169], ["Ga", 0.8333, 1.0, 0.169], ["Ga", 0.6667, 0.1667, 0.169], ["Ga", 0.8333, 0.5, 0.169], ["Ga", 0.0, 0.8333, 0.169], ["Ga", 1.0, 0.3333, 0.169], ["N", 0.0, 0.5, 0.1829], ["N", 0.1667, 0.8333, 0.1829], ["N", 0.0, 0.0, 0.1829], ["N", 0.1667, 0.3333, 0.1829], ["N", 0.3333, 0.6667, 0.1829], ["N", 0.3333, 0.1667, 0.1829], ["N", 0.5, 0.5, 0.1829], ["N", 0.6667, 0.8333, 0.1829], ["N", 0.5, 0.0, 0.1829], ["N", 0.6667, 0.3333, 0.1829], ["N", 0.8333, 0.6667, 0.1829], ["N", 0.8333, 0.1667, 0.1829], ["Ga", 0.0, 0.5, 0.2254], ["Ga", 0.1667, 0.8333, 0.2254], ["Ga", 0.0, 0.0, 0.2254], ["Ga", 0.1667, 0.3333, 0.2254], ["Ga", 0.3333, 0.6667, 0.2254], ["Ga", 0.3333, 0.1667, 0.2254], ["Ga", 0.5, 0.5, 0.2254], ["Ga", 0.6667, 0.8333, 0.2254], ["Ga", 0.5, 0.0, 0.2254], ["Ga", 0.6667, 0.3333, 0.2254], ["Ga", 0.8333, 0.6667, 0.2254], ["Ga", 0.8333, 0.1667, 0.2254], ["N", 0.1667, 0.6667, 0.2392], ["N", 0.3333, 1.0, 0.2392], ["N", 0.1667, 0.1667, 0.2392], ["N", 0.3333, 0.5, 0.2392], ["N", 0.5, 0.8333, 0.2392], ["N", 0.5, 0.3333, 0.2392], ["N", 0.6667, 0.6667, 0.2392], ["N", 0.8333, 1.0, 0.2392], ["N", 0.6667, 0.1667, 0.2392], ["N", 0.8333, 0.5, 0.2392], ["N", 0.0, 0.8333, 0.2392], ["N", 1.0, 0.3333, 0.2392], ["H", 0.3333, 1.0, 0.2614], ["H", 0.1667, 0.1667, 0.2614], ["H", 0.3333, 0.5, 0.2614], ["H", 0.5, 0.8333, 0.2614], ["H", 0.6667, 0.6667, 0.2614], ["H", 0.6667, 0.1667, 0.2614], ["H", 0.8333, 0.5, 0.2614], ["H", 0.0, 0.8333, 0.2614], ["H", 1.0, 0.3333, 0.2614], ["O", 0.7477, 0.3145, 0.7663], ["O", 0.5498, 0.0677, 0.7977], ["Dy", 0.2677, 0.0593, 0.7419], ["Dy", 0.3323, 0.4252, 0.7388], ["O", 0.2937, 0.0759, 0.6938], ["Dy", 0.263, 0.1762, 0.8918], ["O", 0.1435, 0.3007, 0.9585], ["Dy", 0.3519, 0.7668, 0.7427], ["O", 0.9829, 0.7455, 0.6917], ["O", 0.0298, 0.9997, 0.8993], ["O", 0.1514, 0.4351, 0.7184], ["Dy", 0.0346, 0.3132, 0.864], ["O", 0.4545, 0.662, 0.7206], ["O", 0.1082, 0.1424, 0.7221], ["O", 0.8832, 0.1794, 0.739], ["O", 0.9666, 0.9642, 0.9605], ["O", 0.1471, 0.3423, 0.6494], ["O", 0.5643, 0.5488, 0.7679], ["O", 0.8244, 0.1758, 0.961], ["Dy", 0.6865, 0.6231, 0.8123], ["O", 0.1156, 0.8308, 0.7412], ["O", 0.5447, 0.6775, 0.8393], ["O", 0.0415, 0.7342, 0.8932], ["O", 0.5712, 0.6316, 0.9051], ["O", 0.3148, 0.6447, 0.9593], ["Dy", 0.1856, 0.1962, 0.6752], ["O", 0.3429, 0.2583, 0.7617], ["Dy", 0.219, 0.2379, 0.8006], ["Dy", 0.1895, 0.5533, 0.8146], ["Dy", 0.2525, 0.7745, 0.8758], ["O", 0.3348, 0.6521, 0.9001], ["O", 0.0644, 0.7317, 0.8338], ["O", 0.1081, 0.536, 0.8627], ["Dy", 0.8585, 0.8419, 0.6776], ["O", 0.0016, 0.0657, 0.8285], ["O", 0.6784, 0.4295, 0.833], ["O", 0.9773, 0.4893, 0.6505], ["Dy", 0.9939, 0.8094, 0.9343], ["Dy", 0.7111, 0.472, 0.7472], ["O", 0.2547, 0.9963, 0.8658], ["O", 0.3938, 0.39, 0.6928], ["Si", 0.0569, 0.7095, 0.717], ["Dy", 0.5709, 0.8778, 0.8139], ["O", 0.4969, 0.0518, 0.6509], ["Dy", 0.8236, 0.5207, 0.6756], ["Dy", 0.1725, 0.4734, 0.9313], ["O", 0.8072, 0.6675, 0.647], ["O", 0.7597, 0.4413, 0.9029], ["Dy", 0.504, 0.7806, 0.9333], ["Dy", 0.0595, 0.7558, 0.7871], ["Dy", 0.7024, 0.8049, 0.8759], ["Dy", 0.9371, 0.1058, 0.9325], ["Dy", 0.3987, 0.0321, 0.9409], ["Si", 0.531, 0.3124, 0.8484], ["Dy", 0.3644, 0.0213, 0.8232], ["Dy", 0.5124, 0.6143, 0.6789], ["Dy", 0.6457, 0.0909, 0.7542], ["O", 0.6656, 0.8105, 0.6528], ["Dy", 0.7514, 0.266, 0.8142], ["O", 0.1771, 0.8222, 0.6458], ["Dy", 0.0067, 0.4059, 0.7555], ["O", 0.8217, 0.6358, 0.9571], ["O", 0.8468, 0.9345, 0.7237], ["O", 0.7251, 0.957, 0.9117], ["O", 0.3988, 0.2504, 0.8261], ["O", 0.3551, 0.8078, 0.8317], ["O", 0.4828, 0.3724, 0.876], ["O", 0.4344, 0.9898, 0.7321], ["O", 0.35, 0.6529, 0.6523], ["O", 0.7734, 0.8528, 0.7998], ["O", 0.6785, 0.9702, 0.8537], ["Dy", 0.4997, 0.2478, 0.6759], ["O", 0.5501, 0.1779, 0.8547], ["O", 0.1839, 0.6564, 0.7733], ["O", 0.9734, 0.4233, 0.8053], ["O", 0.0093, 0.0189, 0.6505], ["O", 0.346, 0.2333, 0.6433], ["O", 0.5694, 0.6814, 0.9698], ["O", 0.198, 0.7097, 0.7045], ["O", 0.9496, 0.2942, 0.9096], ["O", 0.8152, 0.7125, 0.8552], ["O", 0.8391, 0.6464, 0.7788], ["O", 0.1949, 0.4032, 0.7772], ["Si", 0.8898, 0.0194, 0.8014], ["O", 0.4464, 0.9471, 0.9041], ["Dy", 0.1543, 0.5124, 0.6755], ["Dy", 0.6664, 0.0999, 0.8843], ["O", 0.0204, 0.5049, 0.9593], ["O", 0.5167, 0.9583, 0.9631], ["O", 0.7985, 0.0966, 0.7992], ["O", 0.2111, 0.3429, 0.8954], ["O", 0.2041, 0.9889, 0.792], ["Dy", 0.3217, 0.9082, 0.6772], ["Dy", 0.8334, 0.3603, 0.9392], ["Dy", 0.6636, 0.7487, 0.7453], ["O", 0.8304, 0.2919, 0.8585], ["O", 0.1889, 0.8782, 0.9581], ["O", 0.9946, 0.0669, 0.7726], ["O", 0.5597, 0.8589, 0.7645], ["O", 0.6955, 0.6523, 0.7053], ["Dy", 0.9015, 0.5434, 0.8643], ["O", 0.945, 0.551, 0.728], ["Si", 0.958, 0.0848, 0.7378], ["O", 0.3968, 0.2216, 0.9269], ["Dy", 0.0311, 0.8886, 0.857], ["Dy", 0.5935, 0.4477, 0.9236], ["Dy", 0.3885, 0.5229, 0.8717], ["O", 0.231, 0.3927, 0.8359], ["O", 0.6642, 0.3705, 0.6458], ["O", 0.6669, 0.3649, 0.7061], ["O", 0.6316, 0.312, 0.9593]]}, "definitions": "The barrier for holes is the channel's valence edge less the insulator's, and that for electrons is the insulator's conduction edge less the channel's. By our own rule, the glass's valence edge passes over one filled level for every 20 anions, which in oxides usually puts it 0.2 to 0.7 eV under the highest, and with nitrogen can put it further. Its conduction edge passes over up to as many empty levels that are spread over fewer than ten atoms.", "run_times": ["r²SCAN and HSE06 on the channel's crystal in our DFT code (4 atoms): 11 s on 16 vCPUs (Intel Xeon).", "melt, quench and vibrations of the glass with PET-MAD, 6 runs (102 atoms): 1,871 to 2,344 s each on 4 vCPUs (AMD EPYC, Intel Xeon).", "r²SCAN relaxation of the glass in our DFT code, 6 runs (102 atoms): 235 to 372 s each on 16 vCPUs (AMD EPYC, Intel Xeon).", "levels of the glass in our DFT code, once with HSE06 and twice with dielectric-dependent PBE0, 6 runs (102 atoms): 291 to 630 s each on 16 vCPUs (AMD EPYC, Intel Xeon).", "melt and quench of the insulator on the channel with PET-MAD, 10 runs (279 atoms): 554 to 1,797 s each on 16 vCPUs (AMD EPYC, Intel Xeon).", "r²SCAN relaxation of the stack in our DFT code, 10 runs (369 atoms): 335 to 1,043 s each on 16 vCPUs (Intel Xeon)."]}